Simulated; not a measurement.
{"material": "amorphous Al₀.₈Sn₀.₂O₁.₆ on GaN", "family": "amorphous insulators on GaN and silicon carbide", "design": {"channel": "GaN", "host": "Al", "guest": "Sn", "share": 0.2, "nitrogen": 0}, "what": "one periodic stack of amorphous Al₀.₈Sn₀.₂O₁.₆ and GaN(0001), with two interfaces", "formula": "Al40Ga120Sn10H18N120O89", "method": "Quenched from the melt with the learned potential PET-MAD, and partly relaxed in r²SCAN with the channel's inner planes held. The barriers use this stack's line-up, HSE06 edges for the channel, and dielectric-dependent PBE0 edges for the vibrating glass. The channel is two mirrored halves, whose backs are capped with hydrogen and face each other across a gap.", "check_against_measurements": {"summary": "Barriers for holes were compared with 18 photoemission values from three groups, mostly of simple oxides on GaN. A change of insulator within one group's values was 0.63 eV off, against 1.03 eV for predicting no change, but among the metal oxides alone it was hardly better than predicting no change. Barriers for electrons failed the same check (1.6 eV off, no better than no change), and oxynitrides, the interface's own dipole and the other properties are unchecked.", "properties": {"barrier for holes": {"bar": "missed, with an error in a change of 0.63 eV, where 0.5 was allowed and predicting no change gives 1.03", "least_change_taken_as_resolved": "0.65 eV"}}, "failed": {"barrier for electrons": "an error in a change of 1.63 eV, against a bar of 0.50 and 1.60 for predicting no change"}}, "known_limit": "Against 12 measured cases on GaN and SiC, ten of this method's conduction edges were within about 0.8 eV, as often high as low. MgO's was about 3 eV too low, and that of an oxide of Al and Ti 1.5 eV too high. So a change in the barrier for electrons between insulators was no better than predicting none.", "caveats": ["By our own rule, a cell is partly crystallised if its cations' strongest Bragg peak is over half a perfect crystal's. Glassy ones have 0.15 to 0.4 of it, and some lie between.", "The hybrid's gaps of these glasses can miss those of real films by about 2 eV either way. Silica's is 9.9 eV against a measured 8.9 (Afanas'ev and Stesmans, 2000), and MgO's barriers on GaN are 2.3 eV for holes and 0.1 for electrons, against a measured 1.2 and 2.8 (Supardan and colleagues, 2019)."], "against_photoemission": "This very pair wasn't compared. In the check's Al₂O₃ on GaN, the insulator's conduction edge over the channel's valence edge is 0.13 eV above the median of 3 series of measurements (whose values span 0.8 eV), and the barrier for holes is within 0.1 eV of the median of 2 series of measurements (whose values span 0.8 eV). This design may miss by another amount.", "quench_ps": 13.8, "partly_crystallised": false, "strongest_bragg_peak_of_the_cations": 0.251, "barriers_ev": {"electrons": 0.497, "holes": 1.835}, "r2scan_gap_at_one_k_point_ev": 1.932, "largest_force_left_ev_angstrom": 0.104, "structure_from_learned_potential": {"lattice_angstrom": [[9.567, 5.524, 0.0], [-9.567, 5.524, 0.0], [0.0, 0.0, 46.771]], "sites_fractional": [["Ga", 0.0091, 0.5044, 0.6023], ["Ga", 0.1668, 0.8395, 0.5968], ["Ga", 0.0005, 0.0074, 0.5998], ["Ga", 0.1687, 0.3358, 0.6027], ["Ga", 0.331, 0.6748, 0.5983], ["Ga", 0.3388, 0.1698, 0.6003], ["Ga", 0.504, 0.5037, 0.5986], ["Ga", 0.6662, 0.8285, 0.5989], ["Ga", 0.5056, 0.0024, 0.5979], ["Ga", 0.6675, 0.3365, 0.6006], ["Ga", 0.838, 0.6725, 0.5982], ["Ga", 0.8375, 0.1704, 0.5991], ["N", 0.1645, 0.6705, 0.5845], ["N", 0.3391, 0.0042, 0.5859], ["N", 0.1714, 0.1718, 0.5871], ["N", 0.3336, 0.5041, 0.5879], ["N", 0.5034, 0.835, 0.5848], ["N", 0.5029, 0.3357, 0.5855], ["N", 0.6698, 0.6672, 0.5844], ["N", 0.8307, 0.0004, 0.5863], ["N", 0.6717, 0.1732, 0.5859], ["N", 0.8385, 0.5021, 0.5882], ["N", 0.0005, 0.8419, 0.5848], ["N", 0.0045, 0.3369, 0.5866], ["Ga", 0.1657, 0.6664, 0.5437], ["Ga", 0.3344, 0.001, 0.5441], ["Ga", 0.1675, 0.1677, 0.545], ["Ga", 0.3328, 0.4999, 0.5451], ["Ga", 0.5006, 0.8334, 0.5438], ["Ga", 0.5006, 0.3333, 0.5443], ["Ga", 0.667, 0.6668, 0.5436], ["Ga", 0.8328, 0.9998, 0.5444], ["Ga", 0.6677, 0.168, 0.5443], ["Ga", 0.8345, 0.4999, 0.5453], ["Ga", 0.9996, 0.8346, 0.5437], ["Ga", 0.0012, 0.3346, 0.545], ["N", 0.0, 0.5, 0.5307], ["N", 0.1667, 0.8333, 0.5307], ["N", 0.0, 0.0, 0.5307], ["N", 0.1667, 0.3333, 0.5307], ["N", 0.3333, 0.6667, 0.5307], ["N", 0.3333, 0.1667, 0.5307], ["N", 0.5, 0.5, 0.5307], ["N", 0.6667, 0.8333, 0.5307], ["N", 0.5, 0.0, 0.5307], ["N", 0.6667, 0.3333, 0.5307], ["N", 0.8333, 0.6667, 0.5307], ["N", 0.8333, 0.1667, 0.5307], ["Ga", 0.0, 0.5, 0.4888], ["Ga", 0.1667, 0.8333, 0.4888], ["Ga", 0.0, 0.0, 0.4888], ["Ga", 0.1667, 0.3333, 0.4888], ["Ga", 0.3333, 0.6667, 0.4888], ["Ga", 0.3333, 0.1667, 0.4888], ["Ga", 0.5, 0.5, 0.4888], ["Ga", 0.6667, 0.8333, 0.4888], ["Ga", 0.5, 0.0, 0.4888], ["Ga", 0.6667, 0.3333, 0.4888], ["Ga", 0.8333, 0.6667, 0.4888], ["Ga", 0.8333, 0.1667, 0.4888], ["N", 0.1667, 0.6667, 0.4751], ["N", 0.3333, 1.0, 0.4751], ["N", 0.1667, 0.1667, 0.4751], ["N", 0.3333, 0.5, 0.4751], ["N", 0.5, 0.8333, 0.4751], ["N", 0.5, 0.3333, 0.4751], ["N", 0.6667, 0.6667, 0.4751], ["N", 0.8333, 1.0, 0.4751], ["N", 0.6667, 0.1667, 0.4751], ["N", 0.8333, 0.5, 0.4751], ["N", 0.0, 0.8333, 0.4751], ["N", 1.0, 0.3333, 0.4751], ["Ga", 0.1667, 0.6667, 0.4333], ["Ga", 0.3333, 1.0, 0.4333], ["Ga", 0.1667, 0.1667, 0.4333], ["Ga", 0.3333, 0.5, 0.4333], ["Ga", 0.5, 0.8333, 0.4333], ["Ga", 0.5, 0.3333, 0.4333], ["Ga", 0.6667, 0.6667, 0.4333], ["Ga", 0.8333, 1.0, 0.4333], ["Ga", 0.6667, 0.1667, 0.4333], ["Ga", 0.8333, 0.5, 0.4333], ["Ga", 0.0, 0.8333, 0.4333], ["Ga", 1.0, 0.3333, 0.4333], ["N", 0.0, 0.5, 0.4196], ["N", 0.1667, 0.8333, 0.4196], ["N", 0.0, 0.0, 0.4196], ["N", 0.1667, 0.3333, 0.4196], ["N", 0.3333, 0.6667, 0.4196], ["N", 0.3333, 0.1667, 0.4196], ["N", 0.5, 0.5, 0.4196], ["N", 0.6667, 0.8333, 0.4196], ["N", 0.5, 0.0, 0.4196], ["N", 0.6667, 0.3333, 0.4196], ["N", 0.8333, 0.6667, 0.4196], ["N", 0.8333, 0.1667, 0.4196], ["Ga", 0.0, 0.5, 0.3778], ["Ga", 0.1667, 0.8333, 0.3778], ["Ga", 0.0, 0.0, 0.3778], ["Ga", 0.1667, 0.3333, 0.3778], ["Ga", 0.3333, 0.6667, 0.3778], ["Ga", 0.3333, 0.1667, 0.3778], ["Ga", 0.5, 0.5, 0.3778], ["Ga", 0.6667, 0.8333, 0.3778], ["Ga", 0.5, 0.0, 0.3778], ["Ga", 0.6667, 0.3333, 0.3778], ["Ga", 0.8333, 0.6667, 0.3778], ["Ga", 0.8333, 0.1667, 0.3778], ["N", 0.1667, 0.6667, 0.3641], ["N", 0.3333, 1.0, 0.3641], ["N", 0.1667, 0.1667, 0.3641], ["N", 0.3333, 0.5, 0.3641], ["N", 0.5, 0.8333, 0.3641], ["N", 0.5, 0.3333, 0.3641], ["N", 0.6667, 0.6667, 0.3641], ["N", 0.8333, 1.0, 0.3641], ["N", 0.6667, 0.1667, 0.3641], ["N", 0.8333, 0.5, 0.3641], ["N", 0.0, 0.8333, 0.3641], ["N", 1.0, 0.3333, 0.3641], ["H", 0.3333, 1.0, 0.3423], ["H", 0.1667, 0.1667, 0.3423], ["H", 0.3333, 0.5, 0.3423], ["H", 0.5, 0.8333, 0.3423], ["H", 0.6667, 0.6667, 0.3423], ["H", 0.6667, 0.1667, 0.3423], ["H", 0.8333, 0.5, 0.3423], ["H", 0.0, 0.8333, 0.3423], ["H", 1.0, 0.3333, 0.3423], ["Ga", 0.0077, 0.4974, 0.9999], ["Ga", 0.1599, 0.8283, 0.9986], ["Ga", 0.9895, 0.9946, 0.0005], ["Ga", 0.1644, 0.3259, 0.9998], ["Ga", 0.341, 0.6637, 0.9976], ["Ga", 0.3279, 0.1617, 0.9974], ["Ga", 0.4985, 0.5069, 0.0016], ["Ga", 0.6603, 0.8284, 0.9977], ["Ga", 0.5008, 0.0037, 0.9999], ["Ga", 0.6703, 0.335, 0.0013], ["Ga", 0.8252, 0.6616, 0.9999], ["Ga", 0.8344, 0.1656, 0.0014], ["N", 0.1716, 0.6663, 0.0132], ["N", 0.3305, 0.9973, 0.0123], ["N", 0.1624, 0.1587, 0.0135], ["N", 0.3234, 0.4932, 0.0147], ["N", 0.4999, 0.8344, 0.0125], ["N", 0.498, 0.3336, 0.0115], ["N", 0.6674, 0.6717, 0.0156], ["N", 0.8242, 0.9945, 0.0137], ["N", 0.6664, 0.1669, 0.0145], ["N", 0.84, 0.5011, 0.0133], ["N", 0.9936, 0.8295, 0.0131], ["N", 0.0003, 0.3299, 0.0145], ["Ga", 0.1681, 0.6668, 0.0546], ["Ga", 0.3326, 0.9994, 0.0545], ["Ga", 0.1664, 0.1658, 0.0551], ["Ga", 0.3312, 0.4996, 0.0556], ["Ga", 0.5002, 0.8329, 0.0546], ["Ga", 0.499, 0.3331, 0.0546], ["Ga", 0.6675, 0.6685, 0.056], ["Ga", 0.8315, 0.9984, 0.0553], ["Ga", 0.6667, 0.1663, 0.0558], ["Ga", 0.8353, 0.5009, 0.0552], ["Ga", 0.9992, 0.8327, 0.0549], ["Ga", 0.0007, 0.3335, 0.0557], ["N", 0.0, 0.5, 0.0692], ["N", 0.1667, 0.8333, 0.0692], ["N", 0.0, 0.0, 0.0692], ["N", 0.1667, 0.3333, 0.0692], ["N", 0.3333, 0.6667, 0.0692], ["N", 0.3333, 0.1667, 0.0692], ["N", 0.5, 0.5, 0.0692], ["N", 0.6667, 0.8333, 0.0692], ["N", 0.5, 0.0, 0.0692], ["N", 0.6667, 0.3333, 0.0692], ["N", 0.8333, 0.6667, 0.0692], ["N", 0.8333, 0.1667, 0.0692], ["Ga", 0.0, 0.5, 0.1111], ["Ga", 0.1667, 0.8333, 0.1111], ["Ga", 0.0, 0.0, 0.1111], ["Ga", 0.1667, 0.3333, 0.1111], ["Ga", 0.3333, 0.6667, 0.1111], ["Ga", 0.3333, 0.1667, 0.1111], ["Ga", 0.5, 0.5, 0.1111], ["Ga", 0.6667, 0.8333, 0.1111], ["Ga", 0.5, 0.0, 0.1111], ["Ga", 0.6667, 0.3333, 0.1111], ["Ga", 0.8333, 0.6667, 0.1111], ["Ga", 0.8333, 0.1667, 0.1111], ["N", 0.1667, 0.6667, 0.1247], ["N", 0.3333, 1.0, 0.1247], ["N", 0.1667, 0.1667, 0.1247], ["N", 0.3333, 0.5, 0.1247], ["N", 0.5, 0.8333, 0.1247], ["N", 0.5, 0.3333, 0.1247], ["N", 0.6667, 0.6667, 0.1247], ["N", 0.8333, 1.0, 0.1247], ["N", 0.6667, 0.1667, 0.1247], ["N", 0.8333, 0.5, 0.1247], ["N", 0.0, 0.8333, 0.1247], ["N", 1.0, 0.3333, 0.1247], ["Ga", 0.1667, 0.6667, 0.1666], ["Ga", 0.3333, 1.0, 0.1666], ["Ga", 0.1667, 0.1667, 0.1666], ["Ga", 0.3333, 0.5, 0.1666], ["Ga", 0.5, 0.8333, 0.1666], ["Ga", 0.5, 0.3333, 0.1666], ["Ga", 0.6667, 0.6667, 0.1666], ["Ga", 0.8333, 1.0, 0.1666], ["Ga", 0.6667, 0.1667, 0.1666], ["Ga", 0.8333, 0.5, 0.1666], ["Ga", 0.0, 0.8333, 0.1666], ["Ga", 1.0, 0.3333, 0.1666], ["N", 0.0, 0.5, 0.1803], ["N", 0.1667, 0.8333, 0.1803], ["N", 0.0, 0.0, 0.1803], ["N", 0.1667, 0.3333, 0.1803], ["N", 0.3333, 0.6667, 0.1803], ["N", 0.3333, 0.1667, 0.1803], ["N", 0.5, 0.5, 0.1803], ["N", 0.6667, 0.8333, 0.1803], ["N", 0.5, 0.0, 0.1803], ["N", 0.6667, 0.3333, 0.1803], ["N", 0.8333, 0.6667, 0.1803], ["N", 0.8333, 0.1667, 0.1803], ["Ga", 0.0, 0.5, 0.2221], ["Ga", 0.1667, 0.8333, 0.2221], ["Ga", 0.0, 0.0, 0.2221], ["Ga", 0.1667, 0.3333, 0.2221], ["Ga", 0.3333, 0.6667, 0.2221], ["Ga", 0.3333, 0.1667, 0.2221], ["Ga", 0.5, 0.5, 0.2221], ["Ga", 0.6667, 0.8333, 0.2221], ["Ga", 0.5, 0.0, 0.2221], ["Ga", 0.6667, 0.3333, 0.2221], ["Ga", 0.8333, 0.6667, 0.2221], ["Ga", 0.8333, 0.1667, 0.2221], ["N", 0.1667, 0.6667, 0.2358], ["N", 0.3333, 1.0, 0.2358], ["N", 0.1667, 0.1667, 0.2358], ["N", 0.3333, 0.5, 0.2358], ["N", 0.5, 0.8333, 0.2358], ["N", 0.5, 0.3333, 0.2358], ["N", 0.6667, 0.6667, 0.2358], ["N", 0.8333, 1.0, 0.2358], ["N", 0.6667, 0.1667, 0.2358], ["N", 0.8333, 0.5, 0.2358], ["N", 0.0, 0.8333, 0.2358], ["N", 1.0, 0.3333, 0.2358], ["H", 0.3333, 1.0, 0.2576], ["H", 0.1667, 0.1667, 0.2576], ["H", 0.3333, 0.5, 0.2576], ["H", 0.5, 0.8333, 0.2576], ["H", 0.6667, 0.6667, 0.2576], ["H", 0.6667, 0.1667, 0.2576], ["H", 0.8333, 0.5, 0.2576], ["H", 0.0, 0.8333, 0.2576], ["H", 1.0, 0.3333, 0.2576], ["O", 0.2643, 0.2237, 0.9013], ["Sn", 0.5643, 0.1583, 0.8296], ["O", 0.8783, 0.4625, 0.7716], ["O", 0.8935, 0.3412, 0.9206], ["O", 0.7259, 0.9027, 0.8842], ["O", 0.3529, 0.9788, 0.6837], ["O", 0.006, 0.1661, 0.9153], ["Al", 0.311, 0.1039, 0.6724], ["O", 0.6663, 0.881, 0.7276], ["O", 0.676, 0.138, 0.8611], ["Sn", 0.1409, 0.1134, 0.9379], ["Al", 0.5868, 0.6158, 0.9416], ["Al", 0.4973, 0.8698, 0.943], ["O", 0.3968, 0.6411, 0.7444], ["O", 0.9385, 0.933, 0.7356], ["O", 0.6191, 0.776, 0.6377], ["Al", 0.4895, 0.9733, 0.7042], ["O", 0.5602, 0.4447, 0.9299], ["O", 0.851, 0.7187, 0.8712], ["O", 0.1031, 0.4409, 0.7446], ["Sn", 0.634, 0.6881, 0.879], ["Al", 0.162, 0.7094, 0.6556], ["Al", 0.9834, 0.1827, 0.6608], ["Al", 0.1157, 0.0486, 0.7236], ["O", 0.1368, 0.0322, 0.685], ["O", 0.209, 0.9663, 0.7348], ["O", 0.1805, 0.4362, 0.7941], ["Al", 0.3582, 0.6771, 0.7074], ["O", 0.9716, 0.2324, 0.8613], ["Al", 0.386, 0.8229, 0.8023], ["O", 0.3222, 0.4971, 0.6923], ["O", 0.405, 0.2758, 0.6869], ["O", 0.2112, 0.6366, 0.6846], ["O", 0.1452, 0.8436, 0.6354], ["O", 0.5586, 0.0053, 0.6363], ["O", 0.0782, 0.7016, 0.7381], ["Al", 0.519, 0.0416, 0.7693], ["Al", 0.5257, 0.3967, 0.8384], ["Al", 0.3533, 0.3715, 0.7113], ["O", 0.4801, 0.6231, 0.9119], ["Al", 0.8155, 0.9263, 0.7092], ["Al", 0.5033, 0.8332, 0.6497], ["Al", 0.2786, 0.4633, 0.8254], ["O", 0.007, 0.9327, 0.9124], ["O", 0.5001, 0.4389, 0.7328], ["O", 0.6369, 0.1757, 0.7914], ["Sn", 0.3087, 0.6157, 0.8925], ["Al", 0.7279, 0.2261, 0.7213], ["O", 0.5417, 0.032, 0.9599], ["Al", 0.1955, 0.8292, 0.7113], ["Al", 0.1667, 0.6729, 0.9482], ["O", 0.467, 0.7167, 0.8631], ["Al", 0.2464, 0.573, 0.768], ["O", 0.6537, 0.8622, 0.9539], ["O", 0.7036, 0.3298, 0.9622], ["O", 0.8033, 0.8067, 0.6819], ["O", 0.0244, 0.3365, 0.6858], ["O", 0.6639, 0.3864, 0.8227], ["Al", 0.5585, 0.6579, 0.8091], ["Al", 0.1317, 0.2683, 0.8832], ["Al", 0.168, 0.4701, 0.6681], ["O", 0.682, 0.7323, 0.8361], ["O", 0.6615, 0.1313, 0.6883], ["O", 0.8016, 0.6264, 0.7396], ["O", 0.1465, 0.3279, 0.6422], ["O", 0.3065, 0.1379, 0.9582], ["Al", 0.8313, 0.4912, 0.8068], ["O", 0.4047, 0.6665, 0.8068], ["Al", 0.5645, 0.7857, 0.7553], ["O", 0.8489, 0.6619, 0.8087], ["O", 0.3417, 0.7332, 0.9591], ["O", 0.0682, 0.536, 0.6399], ["Al", 0.6612, 0.4917, 0.7184], ["O", 0.4837, 0.5999, 0.9707], ["Al", 0.9147, 0.5504, 0.7387], ["O", 0.1963, 0.5253, 0.8523], ["O", 0.1755, 0.2355, 0.7246], ["Al", 0.5306, 0.364, 0.6581], ["Al", 0.0316, 0.2785, 0.7204], ["Al", 0.0099, 0.4041, 0.85], ["O", 0.451, 0.4752, 0.8183], ["O", 0.4342, 0.8499, 0.9069], ["O", 0.2242, 0.7109, 0.7828], ["O", 0.5342, 0.8939, 0.7778], ["O", 0.96, 0.9954, 0.9612], ["O", 0.1139, 0.7838, 0.9611], ["Al", 0.8679, 0.7903, 0.8366], ["Al", 0.1871, 0.846, 0.767], ["O", 0.5417, 0.5032, 0.6365], ["Sn", 0.9673, 0.3339, 0.7798], ["O", 0.9638, 0.9695, 0.8345], ["O", 0.4952, 0.8242, 0.6861], ["O", 0.7359, 0.601, 0.9649], ["O", 0.9478, 0.17, 0.7994], ["Al", 0.7259, 0.471, 0.9411], ["O", 0.3729, 0.1881, 0.6387], ["O", 0.651, 0.3059, 0.6413], ["O", 0.8514, 0.1873, 0.9621], ["O", 0.1489, 0.6452, 0.9097], ["O", 0.926, 0.0919, 0.6945], ["O", 0.1973, 0.2848, 0.844], ["O", 0.6646, 0.7308, 0.7774], ["O", 0.8425, 0.1831, 0.6394], ["O", 0.8973, 0.4265, 0.8729], ["O", 0.6374, 0.2761, 0.9077], ["Al", 0.7004, 0.182, 0.945], ["O", 0.3532, 0.967, 0.7858], ["O", 0.7702, 0.4047, 0.7185], ["O", 0.1672, 0.4181, 0.9046], ["O", 0.7109, 0.0853, 0.9139], ["O", 0.5518, 0.4769, 0.872], ["O", 0.0569, 0.8698, 0.7832], ["O", 0.4616, 0.9383, 0.8356], ["O", 0.8786, 0.5856, 0.9194], ["Al", 0.0142, 0.1437, 0.8311], ["Sn", 0.8697, 0.7818, 0.7683], ["Al", 0.9715, 0.5097, 0.9053], ["O", 0.8372, 0.7034, 0.6368], ["Al", 0.6813, 0.6621, 0.6573], ["Al", 0.0195, 0.3177, 0.9418], ["Sn", 0.4737, 0.3043, 0.8982], ["O", 0.9892, 0.0262, 0.6392], ["O", 0.3481, 0.8282, 0.7245], ["Al", 0.7744, 0.2481, 0.8905], ["Sn", 0.5633, 0.93, 0.873], ["O", 0.9364, 0.4175, 0.8182], ["O", 0.333, 0.7358, 0.6355], ["O", 0.7408, 0.7334, 0.9194], ["Sn", 0.8254, 0.9702, 0.9251], ["O", 0.8688, 0.2251, 0.7398], ["O", 0.4524, 0.2232, 0.8537], ["O", 0.063, 0.4946, 0.9607], ["O", 0.1466, 0.2914, 0.9606], ["Al", 0.6836, 0.1682, 0.6523], ["O", 0.5599, 0.0993, 0.7345], ["Al", 0.9038, 0.7524, 0.9072], ["O", 0.065, 0.7539, 0.683], ["O", 0.6502, 0.5177, 0.6812], ["Sn", 0.9912, 0.8631, 0.6614]]}, "structure_after_r2scan": {"lattice_angstrom": [[9.567, 5.524, 0.0], [-9.567, 5.524, 0.0], [0.0, 0.0, 46.771]], "sites_fractional": [["Ga", 0.0081, 0.5036, 0.6022], ["Ga", 0.1659, 0.8386, 0.5972], ["Ga", 0.9995, 0.0065, 0.6002], ["Ga", 0.1673, 0.3348, 0.6029], ["Ga", 0.33, 0.6739, 0.5986], ["Ga", 0.3377, 0.1693, 0.6006], ["Ga", 0.5031, 0.5028, 0.5988], ["Ga", 0.6652, 0.8278, 0.5993], ["Ga", 0.5046, 0.0017, 0.5981], ["Ga", 0.6666, 0.3357, 0.6009], ["Ga", 0.8369, 0.6718, 0.5984], ["Ga", 0.8363, 0.1696, 0.5995], ["N", 0.164, 0.6701, 0.5847], ["N", 0.3382, 0.0036, 0.5861], ["N", 0.1703, 0.171, 0.5873], ["N", 0.3328, 0.5035, 0.5881], ["N", 0.5026, 0.8345, 0.5851], ["N", 0.5023, 0.335, 0.5858], ["N", 0.6687, 0.6669, 0.5846], ["N", 0.8299, 0.9998, 0.5866], ["N", 0.6707, 0.1723, 0.5862], ["N", 0.8374, 0.5015, 0.5884], ["N", 0.9998, 0.8413, 0.5851], ["N", 0.0033, 0.336, 0.5868], ["Ga", 0.1657, 0.6664, 0.5438], ["Ga", 0.3343, 0.001, 0.5443], ["Ga", 0.1674, 0.1677, 0.5451], ["Ga", 0.3326, 0.4998, 0.5452], ["Ga", 0.5005, 0.8333, 0.5439], ["Ga", 0.5005, 0.3332, 0.5444], ["Ga", 0.6669, 0.6668, 0.5437], ["Ga", 0.8327, 0.9997, 0.5446], ["Ga", 0.6677, 0.168, 0.5444], ["Ga", 0.8343, 0.4998, 0.5454], ["Ga", 0.9996, 0.8347, 0.5439], ["Ga", 0.0011, 0.3344, 0.545], ["N", 0.0, 0.5, 0.5307], ["N", 0.1667, 0.8333, 0.5307], ["N", 0.0, 0.0, 0.5307], ["N", 0.1667, 0.3333, 0.5307], ["N", 0.3333, 0.6667, 0.5307], ["N", 0.3333, 0.1667, 0.5307], ["N", 0.5, 0.5, 0.5307], ["N", 0.6667, 0.8333, 0.5307], ["N", 0.5, 0.0, 0.5307], ["N", 0.6667, 0.3333, 0.5307], ["N", 0.8333, 0.6667, 0.5307], ["N", 0.8333, 0.1667, 0.5307], ["Ga", 0.0, 0.5, 0.4888], ["Ga", 0.1667, 0.8333, 0.4888], ["Ga", 0.0, 0.0, 0.4888], ["Ga", 0.1667, 0.3333, 0.4888], ["Ga", 0.3333, 0.6667, 0.4888], ["Ga", 0.3333, 0.1667, 0.4888], ["Ga", 0.5, 0.5, 0.4888], ["Ga", 0.6667, 0.8333, 0.4888], ["Ga", 0.5, 0.0, 0.4888], ["Ga", 0.6667, 0.3333, 0.4888], ["Ga", 0.8333, 0.6667, 0.4888], ["Ga", 0.8333, 0.1667, 0.4888], ["N", 0.1667, 0.6667, 0.4751], ["N", 0.3333, 1.0, 0.4751], ["N", 0.1667, 0.1667, 0.4751], ["N", 0.3333, 0.5, 0.4751], ["N", 0.5, 0.8333, 0.4751], ["N", 0.5, 0.3333, 0.4751], ["N", 0.6667, 0.6667, 0.4751], ["N", 0.8333, 1.0, 0.4751], ["N", 0.6667, 0.1667, 0.4751], ["N", 0.8333, 0.5, 0.4751], ["N", 0.0, 0.8333, 0.4751], ["N", 1.0, 0.3333, 0.4751], ["Ga", 0.1667, 0.6667, 0.4333], ["Ga", 0.3333, 1.0, 0.4333], ["Ga", 0.1667, 0.1667, 0.4333], ["Ga", 0.3333, 0.5, 0.4333], ["Ga", 0.5, 0.8333, 0.4333], ["Ga", 0.5, 0.3333, 0.4333], ["Ga", 0.6667, 0.6667, 0.4333], ["Ga", 0.8333, 1.0, 0.4333], ["Ga", 0.6667, 0.1667, 0.4333], ["Ga", 0.8333, 0.5, 0.4333], ["Ga", 0.0, 0.8333, 0.4333], ["Ga", 1.0, 0.3333, 0.4333], ["N", 0.0, 0.5, 0.4196], ["N", 0.1667, 0.8333, 0.4196], ["N", 0.0, 0.0, 0.4196], ["N", 0.1667, 0.3333, 0.4196], ["N", 0.3333, 0.6667, 0.4196], ["N", 0.3333, 0.1667, 0.4196], ["N", 0.5, 0.5, 0.4196], ["N", 0.6667, 0.8333, 0.4196], ["N", 0.5, 0.0, 0.4196], ["N", 0.6667, 0.3333, 0.4196], ["N", 0.8333, 0.6667, 0.4196], ["N", 0.8333, 0.1667, 0.4196], ["Ga", 0.0, 0.5, 0.3778], ["Ga", 0.1667, 0.8333, 0.3778], ["Ga", 0.0, 0.0, 0.3778], ["Ga", 0.1667, 0.3333, 0.3778], ["Ga", 0.3333, 0.6667, 0.3778], ["Ga", 0.3333, 0.1667, 0.3778], ["Ga", 0.5, 0.5, 0.3778], ["Ga", 0.6667, 0.8333, 0.3778], ["Ga", 0.5, 0.0, 0.3778], ["Ga", 0.6667, 0.3333, 0.3778], ["Ga", 0.8333, 0.6667, 0.3778], ["Ga", 0.8333, 0.1667, 0.3778], ["N", 0.1667, 0.6667, 0.3641], ["N", 0.3333, 1.0, 0.3641], ["N", 0.1667, 0.1667, 0.3641], ["N", 0.3333, 0.5, 0.3641], ["N", 0.5, 0.8333, 0.3641], ["N", 0.5, 0.3333, 0.3641], ["N", 0.6667, 0.6667, 0.3641], ["N", 0.8333, 1.0, 0.3641], ["N", 0.6667, 0.1667, 0.3641], ["N", 0.8333, 0.5, 0.3641], ["N", 0.0, 0.8333, 0.3641], ["N", 1.0, 0.3333, 0.3641], ["H", 0.3333, 1.0, 0.3423], ["H", 0.1667, 0.1667, 0.3423], ["H", 0.3333, 0.5, 0.3423], ["H", 0.5, 0.8333, 0.3423], ["H", 0.6667, 0.6667, 0.3423], ["H", 0.6667, 0.1667, 0.3423], ["H", 0.8333, 0.5, 0.3423], ["H", 0.0, 0.8333, 0.3423], ["H", 1.0, 0.3333, 0.3423], ["Ga", 0.0081, 0.4965, 0.0003], ["Ga", 0.1591, 0.827, 0.9989], ["Ga", 0.9895, 0.993, 0.0011], ["Ga", 0.165, 0.325, 0.0001], ["Ga", 0.3412, 0.6629, 0.9981], ["Ga", 0.3273, 0.1603, 0.9977], ["Ga", 0.4997, 0.507, 0.0019], ["Ga", 0.6605, 0.827, 0.998], ["Ga", 0.5004, 0.002, 0.0009], ["Ga", 0.6696, 0.3338, 0.0011], ["Ga", 0.8234, 0.6571, 0.9991], ["Ga", 0.8358, 0.1648, 0.0023], ["N", 0.1718, 0.6656, 0.0134], ["N", 0.3301, 0.9962, 0.0125], ["N", 0.1625, 0.1579, 0.0137], ["N", 0.3241, 0.4925, 0.0148], ["N", 0.5004, 0.8333, 0.0129], ["N", 0.4977, 0.3325, 0.0115], ["N", 0.6694, 0.671, 0.0156], ["N", 0.8245, 0.9934, 0.0141], ["N", 0.6672, 0.1665, 0.0146], ["N", 0.8395, 0.4989, 0.0132], ["N", 0.9921, 0.8266, 0.0129], ["N", 0.0018, 0.3297, 0.0147], ["Ga", 0.168, 0.6667, 0.0548], ["Ga", 0.3324, 0.9993, 0.0548], ["Ga", 0.1664, 0.1659, 0.0553], ["Ga", 0.3312, 0.4994, 0.0558], ["Ga", 0.5003, 0.8327, 0.055], ["Ga", 0.4989, 0.333, 0.0547], ["Ga", 0.668, 0.6686, 0.0561], ["Ga", 0.8314, 0.9982, 0.0556], ["Ga", 0.6668, 0.1666, 0.056], ["Ga", 0.8352, 0.5009, 0.0552], ["Ga", 0.9987, 0.8319, 0.0549], ["Ga", 0.001, 0.3336, 0.0559], ["N", 0.0, 0.5, 0.0692], ["N", 0.1667, 0.8333, 0.0692], ["N", 0.0, 0.0, 0.0692], ["N", 0.1667, 0.3333, 0.0692], ["N", 0.3333, 0.6667, 0.0692], ["N", 0.3333, 0.1667, 0.0692], ["N", 0.5, 0.5, 0.0692], ["N", 0.6667, 0.8333, 0.0692], ["N", 0.5, 0.0, 0.0692], ["N", 0.6667, 0.3333, 0.0692], ["N", 0.8333, 0.6667, 0.0692], ["N", 0.8333, 0.1667, 0.0692], ["Ga", 0.0, 0.5, 0.1111], ["Ga", 0.1667, 0.8333, 0.1111], ["Ga", 0.0, 0.0, 0.1111], ["Ga", 0.1667, 0.3333, 0.1111], ["Ga", 0.3333, 0.6667, 0.1111], ["Ga", 0.3333, 0.1667, 0.1111], ["Ga", 0.5, 0.5, 0.1111], ["Ga", 0.6667, 0.8333, 0.1111], ["Ga", 0.5, 0.0, 0.1111], ["Ga", 0.6667, 0.3333, 0.1111], ["Ga", 0.8333, 0.6667, 0.1111], ["Ga", 0.8333, 0.1667, 0.1111], ["N", 0.1667, 0.6667, 0.1247], ["N", 0.3333, 1.0, 0.1247], ["N", 0.1667, 0.1667, 0.1247], ["N", 0.3333, 0.5, 0.1247], ["N", 0.5, 0.8333, 0.1247], ["N", 0.5, 0.3333, 0.1247], ["N", 0.6667, 0.6667, 0.1247], ["N", 0.8333, 1.0, 0.1247], ["N", 0.6667, 0.1667, 0.1247], ["N", 0.8333, 0.5, 0.1247], ["N", 0.0, 0.8333, 0.1247], ["N", 1.0, 0.3333, 0.1247], ["Ga", 0.1667, 0.6667, 0.1666], ["Ga", 0.3333, 1.0, 0.1666], ["Ga", 0.1667, 0.1667, 0.1666], ["Ga", 0.3333, 0.5, 0.1666], ["Ga", 0.5, 0.8333, 0.1666], ["Ga", 0.5, 0.3333, 0.1666], ["Ga", 0.6667, 0.6667, 0.1666], ["Ga", 0.8333, 1.0, 0.1666], ["Ga", 0.6667, 0.1667, 0.1666], ["Ga", 0.8333, 0.5, 0.1666], ["Ga", 0.0, 0.8333, 0.1666], ["Ga", 1.0, 0.3333, 0.1666], ["N", 0.0, 0.5, 0.1803], ["N", 0.1667, 0.8333, 0.1803], ["N", 0.0, 0.0, 0.1803], ["N", 0.1667, 0.3333, 0.1803], ["N", 0.3333, 0.6667, 0.1803], ["N", 0.3333, 0.1667, 0.1803], ["N", 0.5, 0.5, 0.1803], ["N", 0.6667, 0.8333, 0.1803], ["N", 0.5, 0.0, 0.1803], ["N", 0.6667, 0.3333, 0.1803], ["N", 0.8333, 0.6667, 0.1803], ["N", 0.8333, 0.1667, 0.1803], ["Ga", 0.0, 0.5, 0.2221], ["Ga", 0.1667, 0.8333, 0.2221], ["Ga", 0.0, 0.0, 0.2221], ["Ga", 0.1667, 0.3333, 0.2221], ["Ga", 0.3333, 0.6667, 0.2221], ["Ga", 0.3333, 0.1667, 0.2221], ["Ga", 0.5, 0.5, 0.2221], ["Ga", 0.6667, 0.8333, 0.2221], ["Ga", 0.5, 0.0, 0.2221], ["Ga", 0.6667, 0.3333, 0.2221], ["Ga", 0.8333, 0.6667, 0.2221], ["Ga", 0.8333, 0.1667, 0.2221], ["N", 0.1667, 0.6667, 0.2358], ["N", 0.3333, 1.0, 0.2358], ["N", 0.1667, 0.1667, 0.2358], ["N", 0.3333, 0.5, 0.2358], ["N", 0.5, 0.8333, 0.2358], ["N", 0.5, 0.3333, 0.2358], ["N", 0.6667, 0.6667, 0.2358], ["N", 0.8333, 1.0, 0.2358], ["N", 0.6667, 0.1667, 0.2358], ["N", 0.8333, 0.5, 0.2358], ["N", 0.0, 0.8333, 0.2358], ["N", 1.0, 0.3333, 0.2358], ["H", 0.3333, 1.0, 0.2576], ["H", 0.1667, 0.1667, 0.2576], ["H", 0.3333, 0.5, 0.2576], ["H", 0.5, 0.8333, 0.2576], ["H", 0.6667, 0.6667, 0.2576], ["H", 0.6667, 0.1667, 0.2576], ["H", 0.8333, 0.5, 0.2576], ["H", 0.0, 0.8333, 0.2576], ["H", 1.0, 0.3333, 0.2576], ["O", 0.2568, 0.217, 0.9011], ["Sn", 0.5595, 0.1546, 0.8301], ["O", 0.8735, 0.4586, 0.7723], ["O", 0.8933, 0.3417, 0.9213], ["O", 0.721, 0.9023, 0.8858], ["O", 0.348, 0.9771, 0.6846], ["O", 0.0022, 0.1643, 0.9159], ["Al", 0.3077, 0.1025, 0.6728], ["O", 0.6631, 0.8714, 0.7282], ["O", 0.6702, 0.1391, 0.8625], ["Sn", 0.1374, 0.1123, 0.9385], ["Al", 0.5808, 0.6065, 0.9419], ["Al", 0.4958, 0.8683, 0.9436], ["O", 0.3907, 0.6365, 0.7448], ["O", 0.9359, 0.9307, 0.7364], ["O", 0.6189, 0.7759, 0.6384], ["Al", 0.4833, 0.9694, 0.7046], ["O", 0.5444, 0.4341, 0.9309], ["O", 0.8462, 0.7166, 0.8718], ["O", 0.0948, 0.4349, 0.7447], ["Sn", 0.6301, 0.6876, 0.8797], ["Al", 0.1585, 0.7058, 0.6559], ["Al", 0.9799, 0.1796, 0.6611], ["Al", 0.1131, 0.0452, 0.7242], ["O", 0.1334, 0.0293, 0.6857], ["O", 0.204, 0.9611, 0.7357], ["O", 0.1766, 0.4365, 0.7943], ["Al", 0.3544, 0.6736, 0.7075], ["O", 0.9697, 0.2288, 0.8615], ["Al", 0.3815, 0.8178, 0.8033], ["O", 0.3185, 0.4942, 0.6928], ["O", 0.402, 0.2739, 0.6876], ["O", 0.2066, 0.6332, 0.685], ["O", 0.1422, 0.8401, 0.6359], ["O", 0.5544, 0.003, 0.6368], ["O", 0.0726, 0.6967, 0.7388], ["Al", 0.5165, 0.0361, 0.7702], ["Al", 0.5206, 0.3937, 0.8383], ["Al", 0.3491, 0.369, 0.7119], ["O", 0.4744, 0.6191, 0.9126], ["Al", 0.8131, 0.9222, 0.7097], ["Al", 0.5012, 0.8313, 0.6501], ["Al", 0.2782, 0.4671, 0.8253], ["O", 0.9978, 0.9277, 0.9134], ["O", 0.4949, 0.4356, 0.7337], ["O", 0.6364, 0.1676, 0.7926], ["Sn", 0.3051, 0.6122, 0.8931], ["Al", 0.7218, 0.221, 0.7219], ["O", 0.5398, 0.0286, 0.9611], ["Al", 0.1899, 0.8241, 0.7118], ["Al", 0.1665, 0.672, 0.9488], ["O", 0.4642, 0.7174, 0.8645], ["Al", 0.2367, 0.5685, 0.7672], ["O", 0.6563, 0.8685, 0.9541], ["O", 0.6983, 0.3214, 0.962], ["O", 0.8023, 0.8034, 0.6826], ["O", 0.0205, 0.333, 0.686], ["O", 0.6581, 0.3808, 0.8231], ["Al", 0.5563, 0.657, 0.81], ["Al", 0.1284, 0.2658, 0.8833], ["Al", 0.1633, 0.4668, 0.6683], ["O", 0.679, 0.7332, 0.837], ["O", 0.6554, 0.1282, 0.6888], ["O", 0.7961, 0.6218, 0.7403], ["O", 0.1427, 0.3251, 0.6425], ["O", 0.301, 0.1321, 0.9585], ["Al", 0.826, 0.4866, 0.8074], ["O", 0.4015, 0.6644, 0.8093], ["Al", 0.5596, 0.7794, 0.7558], ["O", 0.8433, 0.657, 0.8098], ["O", 0.3409, 0.7323, 0.9597], ["O", 0.0653, 0.533, 0.6401], ["Al", 0.6554, 0.4878, 0.719], ["O", 0.4887, 0.6067, 0.9716], ["Al", 0.9089, 0.5456, 0.7393], ["O", 0.1925, 0.5218, 0.853], ["O", 0.1711, 0.2321, 0.7252], ["Al", 0.5269, 0.3617, 0.6584], ["Al", 0.0233, 0.2702, 0.7203], ["Al", 0.0063, 0.4, 0.8503], ["O", 0.4486, 0.4735, 0.8182], ["O", 0.4312, 0.8509, 0.9078], ["O", 0.2206, 0.7073, 0.7834], ["O", 0.529, 0.8868, 0.7785], ["O", 0.959, 0.9945, 0.962], ["O", 0.1126, 0.782, 0.9614], ["Al", 0.8645, 0.7881, 0.8372], ["Al", 0.1835, 0.8425, 0.7677], ["O", 0.5402, 0.502, 0.6369], ["Sn", 0.9622, 0.3297, 0.7802], ["O", 0.9623, 0.9676, 0.8351], ["O", 0.4917, 0.8222, 0.6866], ["O", 0.7269, 0.5856, 0.9646], ["O", 0.9477, 0.1677, 0.7996], ["Al", 0.7134, 0.4549, 0.939], ["O", 0.3697, 0.1873, 0.6392], ["O", 0.6479, 0.3038, 0.6418], ["O", 0.8548, 0.1856, 0.9629], ["O", 0.1479, 0.6432, 0.9103], ["O", 0.9214, 0.089, 0.6952], ["O", 0.1967, 0.2854, 0.8443], ["O", 0.6606, 0.7275, 0.7783], ["O", 0.8386, 0.1797, 0.6399], ["O", 0.8973, 0.4255, 0.8735], ["O", 0.6435, 0.299, 0.9069], ["Al", 0.7016, 0.1743, 0.9474], ["O", 0.3505, 0.9632, 0.7867], ["O", 0.763, 0.3995, 0.7195], ["O", 0.1664, 0.4146, 0.9054], ["O", 0.7051, 0.0899, 0.9145], ["O", 0.5432, 0.4758, 0.8719], ["O", 0.0517, 0.8634, 0.7842], ["O", 0.4574, 0.936, 0.8367], ["O", 0.8745, 0.5825, 0.9198], ["Al", 0.0149, 0.1426, 0.8313], ["Sn", 0.8656, 0.7778, 0.7688], ["Al", 0.9701, 0.5096, 0.9058], ["O", 0.8352, 0.7015, 0.6371], ["Al", 0.6795, 0.6599, 0.6577], ["Al", 0.0214, 0.3193, 0.9419], ["Sn", 0.4663, 0.3038, 0.8977], ["O", 0.9872, 0.0242, 0.6398], ["O", 0.3427, 0.8232, 0.7249], ["Al", 0.7697, 0.2517, 0.8917], ["Sn", 0.56, 0.9308, 0.8743], ["O", 0.9293, 0.4111, 0.8189], ["O", 0.3309, 0.7319, 0.6361], ["O", 0.7326, 0.7252, 0.9198], ["Sn", 0.825, 0.9695, 0.9258], ["O", 0.8617, 0.2186, 0.7404], ["O", 0.4472, 0.2207, 0.8542], ["O", 0.0645, 0.494, 0.9612], ["O", 0.1477, 0.2913, 0.9607], ["Al", 0.6798, 0.1655, 0.6528], ["O", 0.5555, 0.0924, 0.7353], ["Al", 0.8964, 0.7469, 0.908], ["O", 0.0612, 0.7506, 0.6835], ["O", 0.6459, 0.5153, 0.6819], ["Sn", 0.989, 0.8603, 0.6617]]}, "definitions": "The barrier for holes is the channel's valence edge less the insulator's, and that for electrons is the insulator's conduction edge less the channel's. By our own rule, the glass's valence edge passes over one filled level for every 20 anions, which in oxides usually puts it 0.2 to 0.7 eV under the highest, and with nitrogen can put it further. Its conduction edge passes over up to as many empty levels that are spread over fewer than ten atoms.", "run_times": ["r²SCAN and HSE06 on the channel's crystal (4 atoms): 11 s on 16 vCPUs (Intel Xeon).", "melt, quench and vibrations of the glass with PET-MAD, 6 runs (117 atoms): 1,785 to 2,084 s each on 4 vCPUs (AMD EPYC, Intel Xeon).", "r²SCAN relaxation of the glass in the DFT code, 6 runs (117 atoms): 78 to 272 s each on 16 vCPUs (AMD EPYC).", "levels of the glass in the DFT code, once with HSE06 and twice with dielectric-dependent PBE0, 6 runs (117 atoms): 164 to 583 s each on 16 vCPUs (AMD EPYC, Intel Xeon).", "melt and quench of the insulator on the channel with PET-MAD, 10 runs (307 atoms): 689 to 3,049 s each on 16 vCPUs (AMD EPYC, Intel Xeon).", "r²SCAN relaxation of the stack in the DFT code, 10 runs (397 atoms): 289 to 475 s each on 16 vCPUs (AMD EPYC, Intel Xeon)."]}